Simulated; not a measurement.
{"formula": "CrCo2GaC", "space_group": "P4/mmm", "property": "relaxed structure and formation energy", "method": {"name": "r²SCAN", "program": "dft", "known_error": "On magnetic metals in our tests, it missed measured formation enthalpies by 0.08 eV per atom and volumes by 2% on average. Its competing phases and elements may have used any of our builds. Put on one zero, their energies agreed within 0.13 meV per atom in nine of ten, but about one magnetic run in fifty ended in another state."}, "notes": ["A learned potential took the relaxation's first steps, and DFT finished it. No distortion of lower symmetry was looked for, except any that an order of spins or orbitals brings, so the crystal may be unstable against one.", "The hull is built from a list of measured and predicted phases of these elements, in the same method. Most of those were relaxed by a learned potential and then loosely by DFT, which in a few left the potential's cell as it was.", "In our tests the cohesive energies of 22 transition metals missed by 0.4 eV per atom on average, and a compound carries its elements' errors in proportion.", "The states at the Fermi level are averaged over about 0.1 eV.", "Our list of phases has no other structure of this formula, so none was compared.", "r²SCAN puts the magnetic metals Cr, Fe and Co too low in energy beside many of their compounds, so one that has been made can seem unstable, most of all where that element is among its competing phases. In our tests, the formation energies of CoSb, Co₂P, Zr₂Co, HfCo₂, FeGe, FeSi and Cr₃Si lay about 0.1 to 0.2 eV per atom above measured ones, but those of Pt's alloys with Cr or Fe (CrPt₃, FePt, FePt₃ and Fe₃Pt) lay about as far below.", "r²SCAN can give a metal moments that are too large, or that the real one lacks, and can choose the wrong order."], "structure": {"cell": {"a": 3.768, "c": 3.817}, "sites": [["Cr", "1a", 0, 0, 0], ["Co", "2e", 0, 0.5, 0.5], ["Ga", "1c", 0.5, 0.5, 0], ["C", "1b", 0, 0, 0.5]], "relaxed_in": "r²SCAN", "before_relaxation": {"source": "a calculated one from the Alexandria database", "space_group": "P4/mmm", "cell": {"a": 3.783, "c": 3.841}, "sites": [["Cr", "1a", 0, 0, 0], ["Co", "2e", 0, 0.5, 0.5], ["Ga", "1c", 0.5, 0.5, 0], ["C", "1b", 0, 0, 0.5]]}}, "values": {"formation_energy_eV_per_atom": 0.01, "energy_above_hull_meV_per_atom": 90, "cohesive_energy_eV_per_atom": 4.67, "band_gap_eV": 0.0, "states_at_fermi_level_per_eV_per_atom": 0.59, "unenhanced_sommerfeld_coefficient_mJ_per_K2_per_mol_of_atoms": 1.4, "density_g_per_cm3": 7.71, "volume_Å3_per_atom": 10.84, "magnetic_order": "ferromagnetic", "kind_of_order_is_decided_in_this_method": true, "net_moment_μB_per_formula_unit": 3.69, "dimensions_of_bonding": 3, "is_polar": false, "nearest_neighbours_Å": {"Co–C": 1.88, "Cr–C": 1.91, "Cr–Ga": 2.66}, "neighbours": {"Cr": "2 C at 1.91 Å (180° apart), 4 Ga at 2.66 Å and 8 Co at 2.68 Å", "Co": "2 C at 1.88 Å (180° apart), 4 Co at 2.66 Å, 4 Cr at 2.68 Å and 4 Ga at 2.68 Å", "Ga": "4 Cr at 2.66 Å and 8 Co at 2.68 Å [cuboctahedron]", "C": "4 Co at 1.88 Å and 2 Cr at 1.91 Å [CCo₄Cr₂ octahedron]"}, "shortest_distances_of_other_pairs_Å": {"Cr–Cr": 3.77, "Ga–Ga": 3.77}, "lowest_mixture_of_other_formulas": [{"formula": "Cr2GaC", "space_group": "P6_3/mmc", "share_of_atoms": 0.4, "formation_energy_eV_per_atom": -0.105, "structure_is_from": "the Materials Project"}, {"formula": "Co", "share_of_atoms": 0.3}, {"formula": "CoGa", "space_group": "Pm-3m", "share_of_atoms": 0.2, "formation_energy_eV_per_atom": -0.189, "structure_is_from": "the Materials Project"}, {"formula": "C", "share_of_atoms": 0.1}], "energy_above_that_mixture_meV_per_atom": 90}, "notes_on_the_results": {"notes": ["The formation energy is relative to antiferromagnetic bcc Cr, ferromagnetic fcc Co (lower in r²SCAN than its usual form), α-Ga and graphite."]}, "run_times": {"relaxation_and_ground_state": ["The learned potential PET-OMat, first guess at the structure, which DFT may not use (5 atoms): 14 s on 4 vCPUs (AMD EPYC).", "r²SCAN single point, 20 runs: from 9 s (5 atoms, 810 k-points, light settings) to 75 s (10 atoms, 432 k-points, spin-polarised, light settings) on 4 vCPUs (Intel Xeon), summing to 8.0 min.", "r²SCAN single point, 6 runs (spin-polarised): from 6 s (10 atoms, 432 k-points, light settings) to 85 s (20 atoms, 405 k-points) on 16 vCPUs, summing to 3.0 min.", "r²SCAN relaxation (5 atoms, 686 k-points, spin-polarised, 6 steps): 26 s on 4 vCPUs (Intel Xeon).", "r²SCAN relaxation, 4 runs (spin-polarised): from 22 s (10 atoms, 7×7×7 k-mesh, 7 steps) to 78 s (20 atoms, 192 k-points, 8 steps) on 16 vCPUs (Intel Xeon), summing to 2.6 min.", "r²SCAN single point with band energies (5 atoms, 1,568 k-points, bands at 354 k-points, spin-polarised): 16 s on 16 vCPUs (Intel Xeon).", "Together these used 2.1 vCPU-hours."]}}